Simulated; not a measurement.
{"formula": "RbPbTiCl6", "space_group": "P1", "property": "relaxed structure and formation energy", "method": {"name": "r²SCAN+U+rVV10 (U = 1.4 eV on Ti)", "program": "dft", "known_error": "On oxides and halides with a U in our tests, it missed measured formation enthalpies by 0.03 eV per atom and volumes by 2% on average. Its competing phases and elements may have used any of our builds. Put on one zero, their energies agreed within 0.13 meV per atom in nine of ten, but about one magnetic run in fifty ended in another state."}, "notes": ["A learned potential took the relaxation's first steps, and DFT finished it. No distortion of lower symmetry was looked for, except any that an order of spins or orbitals brings, so the crystal may be unstable against one.", "The values with spin–orbit coupling rest on a further run, with no atom moved and the spins started along c. All the others leave it out. In our tests on four compounds of Pb, formation energies lay 0.12 eV per atom below measured enthalpies on average without the coupling, and 0.03 below with it.", "The hull is built from a list of measured and predicted phases of these elements, in the same method. Most of those were relaxed by a learned potential and then loosely by DFT, which in a few left the potential's cell as it was.", "The energies of the metals with a U, and of O₂, F₂ and Cl₂, each have a shift that is fitted to measured formation enthalpies.", "A label such as Cl1 counts that element's sites, in the structure's order.", "The formation energy is relative to bcc Rb, fcc Pb, Ti's fitted energy and Cl₂'s fitted energy.", "Our list of phases has no other structure of this formula, so none was compared.", "In our tests on five chlorides and bromides, the gap in r²SCAN with a U was up to 1.5 eV too narrow.", "r²SCAN+U+rVV10 can choose the wrong magnetic order, or give one to a crystal that really has none.", "A U can give moments to a compound with one d electron that really has none, as it does the metal SrVO₃, and VO₂, whose ions really pair.", "With a U, an order of the d orbitals can distort a crystal far more than it really does."], "caution": "Some of these results are doubtful; see the notes after them.", "values": {"formation_energy_eV_per_atom": -1.821, "energy_above_hull_meV_per_atom": 23, "band_gap_eV": 1.75, "gap_is_direct": false, "least_direct_gap_eV": 1.78, "density_g_per_cm3": 3.87, "volume_Å3_per_atom": 26.4, "magnetic_order": "ferromagnetic", "kind_of_order_is_decided_in_this_method": false, "net_moment_μB_per_formula_unit": 1.0, "formation_energy_with_spin_orbit_eV_per_atom": -1.787, "band_gap_with_spin_orbit_eV": 1.71, "dimensions_of_bonding": 3, "is_polar": true, "nearest_neighbours_Å": {"Ti–Cl": 2.36, "Pb–Cl": 2.78, "Rb–Cl": 3.19}, "neighbours": {"Rb": "12 Cl at 3.19 to 3.81 Å [distorted RbCl₁₂ anticuboctahedron]", "Pb": "6 Cl at 2.78 to 3.17 Å", "Ti": "6 Cl at 2.36 to 2.49 Å [TiCl₆ octahedron, angles 84 to 95°]", "Cl1, Cl2 and Cl3": "1 Ti at 2.43 to 2.49 Å, 1 Pb at 2.78 to 2.88 Å and 2 Rb (1 at 3.19 to 3.21 and 1 at 3.71 to 3.81 Å)", "Cl4, Cl5 and Cl6": "1 Ti at 2.36 to 2.44 Å, 1 Pb at 3.00 to 3.17 Å and 2 Rb at 3.42 to 3.64 Å"}, "shortest_distances_of_other_pairs_Å": {"Pb–Ti": 3.99}, "lowest_mixture_of_other_formulas": [{"formula": "Rb3Ti2Cl9", "space_group": "Cmc2_1", "share_of_atoms": 0.389, "formation_energy_eV_per_atom": -2.116, "structure_is_by_analogy": true}, {"formula": "PbCl2", "space_group": "Pnma", "share_of_atoms": 0.333, "formation_energy_eV_per_atom": -1.389, "structure_is_from": "the Materials Project"}, {"formula": "RbTi2Cl7", "space_group": "P2_1/m", "share_of_atoms": 0.278, "formation_energy_eV_per_atom": -2.006, "structure_is_by_analogy": true}], "energy_above_that_mixture_meV_per_atom": 23}, "structure": {"cell": {"a": 5.725, "b": 6.875, "c": 6.901, "alpha": 61.01, "beta": 89.94, "gamma": 89.64}, "sites": [["Rb", "1a", 0, 0, 0], ["Pb", "1a", 0.3948, 0.3238, 0.3323], ["Ti", "1a", 0.2973, 0.6674, 0.6634], ["Cl", "1a", 0.0474, 0.5447, 0.4595], ["Cl", "1a", 0.0496, 0.0054, 0.5366], ["Cl", "1a", 0.0506, 0.4625, 0.9992], ["Cl", "1a", 0.5176, 0.3284, 0.7564], ["Cl", "1a", 0.5203, 0.9004, 0.3305], ["Cl", "1a", 0.5222, 0.7632, 0.8915]], "relaxed_in": "r²SCAN+U+rVV10 (U = 1.4 eV on Ti)", "before_relaxation": {"source": "a calculated one from the Alexandria database", "space_group": "P312", "cell": {"a": 7.103, "c": 7.025}, "sites": [["Rb", "1a", 0, 0, 0], ["Pb", "1d", "1/3", "2/3", 0.5], ["Ti", "1f", "2/3", "1/3", 0.5], ["Cl", "6l", 0.3925, 0.048, 0.7036]]}}, "notes_on_the_results": {"notes": ["Another state ties with parallel spins, which are shown by convention.", "The lowest orders that were compared lie within 1 meV per magnetic atom of each other, so in this method the crystal would order only below about 10 K, if at all, unless other pairs of spins couple more strongly.", "The crystal's relaxation moved far from the starting structure.", "The crystal's relaxation began in space group P312 with 9 atoms in the primitive cell, and didn't keep that symmetry.", "Through its 6 Cl, Pb shares edges with 3 Ti. Through its 6 Cl, Ti shares edges with 3 Pb. That count leaves out Rb.", "The magnetic order is undecided, since the lowest states are too close to rank with confidence.", "The gap depends on the order: in r²SCAN+U+rVV10 and on the same k-points, another state, with opposed spins and no net moment, has a gap that is 0.06 eV wider.", "Occupations of the d shells' natural orbitals, out of 1 for each spin, with U = 1.4 eV on Ti: Ti, majority 0.99, 0.28, 0.22, 0.11, 0.10 and minority 0.24, 0.21, 0.09 × 2, 0.06.", "The electrons with a U may settle in several states, and this is the lowest that a search found in this cell. The orbitals with a U have less symmetry than the starting structure, and the atoms were free to follow.", "The band gap is indirect, from a point near k = (0.38, −0.3, 0.25) to a point near k = (0.47, −0.11, 0.17). At their nearest, the two edges' k-points lie 0.26 Å⁻¹ apart. Both edges of the gap belong to the majority spin. The least direct gap within one spin lies at a point near k = (0.47, −0.28, 0.17). Here k is in the reciprocal axes of the conventional cell."]}, "run_times": {"relaxation_and_ground_state": ["The learned potential PET-MAD, first guess at the structure, which DFT may not use (9 atoms): 11 s on 4 vCPUs (AMD EPYC).", "r²SCAN+U+rVV10 single point (9 atoms, 4×4×4 k-mesh, spin-polarised): 89 s on 4 vCPUs (Intel Xeon).", "r²SCAN+U+rVV10 single point (18 atoms, 75 k-points, spin-polarised, light settings): 11 s on 16 vCPUs (AMD EPYC).", "r²SCAN+U+rVV10 search for the lowest filling of the orbitals, 3 runs (9 atoms, spin-polarised, light settings): from 32 s (18 k-points) to 3.5 min (12 k-points) on 4 vCPUs (Intel Xeon), summing to 7.3 min.", "r²SCAN+U+rVV10 single point, 12 runs (9 atoms): from 14 s (48 k-points, light settings) to 1.9 min (150 k-points, spin-polarised, light settings) on 4 vCPUs (Intel Xeon), summing to 8.9 min.", "r²SCAN+U+rVV10 single point, 17 runs (spin-polarised): from 5 s (18 atoms, 24 k-points, light settings) to 87 s (9 atoms, 192 k-points, light settings) on 16 vCPUs, summing to 7.3 min.", "r²SCAN+U+rVV10 relaxation, 5 runs (9 atoms, spin-polarised): from 13 s (32 k-points, 4 steps) to 2.8 min (32 k-points, 18 steps) on 16 vCPUs (Intel Xeon), summing to 5.1 min.", "r²SCAN+U+rVV10 single point with band energies, 4 runs (9 atoms, spin-polarised): from 14 s (192 k-points, bands at 15 k-points) to 72 s (192 k-points, bands at 145 k-points) on 16 vCPUs, summing to 2.4 min.", "r²SCAN+U+rVV10+SOC single point with band energies (9 atoms, 36 k-points, bands at 22 k-points): 33 s on 16 vCPUs (Intel Xeon).", "Together these used 5.3 vCPU-hours."]}}